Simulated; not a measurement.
{"formula": "La12Co5Sb", "space_group": "Immm", "property": "electric field gradients and quadrupole couplings", "method": {"name": "r²SCAN", "program": "dft", "known_error": "In our tests on 74 crystals, 83 quadrupole couplings of various elements lay typically 10% from the measured ones, and within 25% four times in five, though small ones can be far off."}, "notes": ["The gradients are for atoms at rest. Vzz is the tensor's principal value of largest size. A coupling is the size of eQVzz/h, for the isotope's tabulated quadrupole moment Q (Stone, IAEA, INDC(NDS)-0833, 2021). A site's number counts its element's sites in the structure's order.", "Spin–orbit coupling is left out, which can move the gradients at and beside Sb. In our tests it moved some heavy elements' by next to nothing, and Bi's in Bi₂Se₃ by over half.", "The remaining notes are on the crystal's structure and ground state.", "r²SCAN puts the magnetic metals Cr, Fe and Co too low in energy beside many of their compounds, so one that has been made can seem unstable, most of all where that element is among its competing phases."], "caution": "Some of these results are doubtful; see the notes after them.", "values": {"sites": {"La1": {"Vzz_1e21_V_per_m2": -6.47, "asymmetry": 0.32, "isotope": "139La", "quadrupole_coupling_size_MHz": 32.2, "highest_NQR_line_MHz": 6.83}, "La2": {"Vzz_1e21_V_per_m2": -2.43, "asymmetry": 0.46, "isotope": "139La", "quadrupole_coupling_size_MHz": 12.1, "highest_NQR_line_MHz": 2.54}, "La3": {"Vzz_1e21_V_per_m2": -3.54, "asymmetry": 0.52, "isotope": "139La", "quadrupole_coupling_size_MHz": 17.6, "highest_NQR_line_MHz": 3.68}, "Co1": {"Vzz_1e21_V_per_m2": -8.64, "asymmetry": 0.04, "isotope": "59Co", "quadrupole_coupling_size_MHz": 87.8, "highest_NQR_line_MHz": 18.8}, "Co2": {"Vzz_1e21_V_per_m2": 6.32, "asymmetry": 0.94, "isotope": "59Co", "quadrupole_coupling_size_MHz": 64.2, "highest_NQR_line_MHz": 12.5}, "Co3": {"Vzz_1e21_V_per_m2": 4.8, "asymmetry": 0.96, "isotope": "59Co", "quadrupole_coupling_size_MHz": 48.7, "highest_NQR_line_MHz": 9.4}, "Sb": {"Vzz_1e21_V_per_m2": -5.26, "asymmetry": 0.03, "Vzz_axis": "along a", "isotope": "121Sb", "quadrupole_coupling_size_MHz": 69.1, "highest_NQR_line_MHz": 20.7}}}, "structure": {"cell": {"a": 9.74, "b": 10.04, "c": 10.38}, "sites": [["La", "8l", 0, 0.1849, 0.1873], ["La", "8m", 0.3158, 0, 0.3283], ["La", "8n", 0.3152, 0.1758, 0], ["Co", "2a", 0, 0, 0], ["Co", "4g", 0, 0.3586, 0], ["Co", "4j", 0.5, 0, 0.1327], ["Sb", "2c", 0.5, 0.5, 0]], "relaxed_in": "r²SCAN", "starting_structure": "a calculated one from the Alexandria database"}, "ground_state": {"method": "r²SCAN", "program": "dft", "energy_above_hull_meV_per_atom": 68, "magnetic_order": "none"}, "notes_on_the_results": {"notes": ["By Löwdin's projections, Sb's p orbital along the axis of Vzz holds 1.29 electrons, and the two across it 1.28 each on average. These counts move charge from anions to cations, so they compare only between sites with like neighbours, and to about 0.03 electron. In our tests an imbalance of under 0.2 electron followed the gradient poorly.", "At La1, La2, La3, Co1, Co2 and Co3, a coarser mesh of k-points may change the gradient by up to a quarter, or by 0.04 × 10²¹ V/m² where it is small.", "Where the asymmetry is near 1, Vzz's sign and axis say little."]}, "run_times": {"this_property": ["r²SCAN single point with electric field gradients, 2 runs (18 atoms): 30 s (192 k-points) and 56 s (384 k-points) on 16 vCPUs (AMD EPYC).", "r²SCAN single point (18 atoms, 192 k-points): 47 s on 16 vCPUs (AMD EPYC).", "Together these used 35 vCPU-minutes."]}}